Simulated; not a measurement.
{"material": "amorphous SiO₂/largely crystalline HfO₂ with an oxide layer of 75% Ba and 25% Ga", "family": "dipole layers between amorphous silica and largely crystalline hafnia", "design": {"dopant": "Ba", "codopant": "Ga", "share": 25}, "added_cations_1e14_per_cm2": {"Ba": 5.44, "Ga": 1.81}, "method": "Learned potentials made this structure. NEP89 quenched the two films, and PET-MAD relaxed them, and then, with every mass set to 25 u, melted the middle of the stack at 5000 K, held it at 3200 K for 4.5 ps, cooled it to 1400 K in 9 ps and then to 100 K, and relaxed it. r²SCAN at 500 eV (PAW, Γ point, dipole correction) then relaxed it for up to 12 steps, towards 0.12 eV/Å. Atoms tagged 0 stayed where the potentials put them, and those tagged 2 moved as one body. The undoped stacks' and crystalline oxides' values were calculated beforehand in the DFT code, with the same PAW files. A threshold shift is the vacuum step of a blank, which is the same stack with a layer of HfO₂, less this stack's.", "check_against_measurements": "This method missed its check: for six elements, differences between mean shifts were 0.32 V off, where 0.25 was allowed and predicting no change gives 0.44. That supports a large change's direction, and not its size. The other quantities are unchecked. No measured shift was compared for Ba. No measured shift was compared for Ga.", "limits": "There is no silicon channel, gate metal or fixed charge, and the layer was put at the interface by hand. The potentials have no explicit long-range electrostatics. PET-MAD's energies favour large dipoles more than r²SCAN's do, so it probably exaggerates differences between layers. The slab's free faces can set its gap. The melt's height is fixed by an assumed volume for each oxide, which the added thickness mostly repeats.", "note": "This is one small glass. Its step scatters from glass to glass by 0.6 to 1.2 V, depending on the layer, so only the mean of many is a prediction. A state's shares are as the DFT code divides it among the atoms, and another division would give other shares.", "zero_of_the_shifts": "The blank only adds HfO₂ to HfO₂, which should shift nothing, yet its vacuum step lies 0.26 ± 0.05 V from that of the stack with no layer, for an unknown cause. So the zero of these shifts is unsure by about that much, and those from the blank were mostly more negative than the measured ones.", "threshold_shift_of_all_cells_V": {"mean": -0.986, "standard_error": 0.088, "cells": 128, "mean_from_the_stack_with_no_layer": -0.721}, "r2SCAN": {"vacuum_step_hafnia_less_silica_eV": -0.832, "slab_gap_eV": 4.13, "highest_filled_state_shares": {"O": 0.92, "Si": 0.0, "Hf": 0.01, "Ga": 0.02, "Ba": 0.05}, "lowest_empty_state_shares": {"O": 0.41, "Si": 0.0, "Hf": 0.58, "Ga": 0.0, "Ba": 0.01}, "threshold_shift_V": -0.582, "largest_force_left_eV_per_angstrom": 0.089, "dopants": {"Ba": {"effective_coordination_number": 5.33, "oxygen_bond_angstrom": 2.693, "share_of_its_oxygens_on_Si": 0.37, "share_of_its_oxygens_on_Hf": 0.63}, "Ga": {"effective_coordination_number": 3.88, "oxygen_bond_angstrom": 1.841, "share_of_its_oxygens_on_Si": 0.5, "share_of_its_oxygens_on_Hf": 0.38}}, "Si_O_Si_bridges": 44, "oxygens_on_one_Si": 8, "O_O_bonds": 0}, "structure_from_the_learned_potentials": {"cell_angstrom": [10.5, 10.5, 29.0], "elements": "O O O O O Si Si O Si Si Si O Si Si O O O Si O Si Si O O Si Si Si O O O O O Si O O O O O O O O Si O O O Si O O O O O O O O Si O O O Si Si O Si Si Si O Si O Si O O O O O Hf O O O Hf O Hf O O O O O O O Hf O O O Hf Hf O O O O Hf O O O O O O Hf Hf O Hf O Hf O O Hf O O Hf Hf O O Hf O Hf O Hf O Hf O Hf O O Hf O Hf O O Hf O O O O O O O Hf Hf Ga Ga O Ba O Ba O Ba O O Ba Ba O O Ba O O", "tags": "10101100000011110010110100110001001100111010000101011100101101001011011021122222121211221221222121211111111222211122211221121112221212122121121111111111111111111", "positions_angstrom": [[9.277, 7.435, 10.035], [6.463, 9.793, 5.053], [8.331, 6.146, 12.203], [7.145, 3.904, 5.434], [5.947, 6.165, 13.45], [9.266, 0.826, 8.768], [5.062, 9.721, 5.891], [4.737, 3.018, 5.977], [2.286, 0.317, 5.971], [1.471, 7.931, 7.24], [6.609, 5.971, 8.326], [3.157, 4.156, 7.707], [2.06, 4.883, 11.784], [8.469, 6.12, 10.572], [1.104, 8.129, 8.83], [5.848, 3.163, 12.968], [5.326, 6.929, 7.952], [5.747, 4.28, 6.169], [1.828, 6.411, 12.364], [3.699, 2.698, 7.167], [10.459, 8.544, 9.905], [4.324, 2.315, 11.134], [3.79, 0.089, 5.335], [4.266, 3.025, 12.596], [8.681, 3.822, 6.002], [6.807, 9.943, 8.321], [9.867, 10.052, 9.604], [5.246, 10.142, 11.906], [4.597, 8.189, 5.782], [6.177, 4.528, 7.72], [0.676, 4.201, 8.346], [3.695, 1.741, 9.765], [8.748, 3.639, 7.622], [8.982, 10.395, 5.114], [0.902, 3.884, 12.131], [6.972, 6.039, 9.899], [1.889, 9.407, 6.683], [8.011, 6.479, 7.606], [9.707, 2.217, 9.529], [7.652, 0.818, 8.65], [2.139, 4.049, 8.985], [4.516, 2.015, 8.386], [0.462, 0.535, 14.289], [9.978, 0.842, 7.33], [9.97, 1.032, 5.714], [5.452, 10.163, 7.43], [8.366, 7.775, 5.291], [2.268, 2.522, 9.584], [2.732, 6.909, 6.988], [0.64, 8.644, 11.376], [0.962, 0.732, 5.107], [3.283, 8.416, 11.371], [3.546, 0.139, 9.915], [1.914, 8.02, 12.177], [9.45, 2.54, 5.355], [2.49, 1.681, 6.844], [6.947, 8.311, 12.274], [7.912, 9.303, 5.632], [6.77, 9.684, 11.404], [6.606, 9.285, 9.789], [9.066, 6.73, 6.346], [7.303, 7.034, 13.186], [4.341, 6.862, 6.642], [4.889, 5.607, 5.737], [3.705, 9.991, 11.404], [9.337, 5.275, 5.664], [9.714, 3.746, 8.904], [7.82, 0.259, 11.886], [0.046, 7.358, 6.676], [2.38, 5.1, 10.169], [9.218, 4.763, 10.057], [7.828, 9.237, 7.266], [9.639, 9.373, 22.407], [1.938, 9.741, 18.717], [2.021, 8.199, 16.372], [0.252, 0.623, 22.127], [6.97, 7.623, 23.498], [5.819, 2.373, 23.937], [4.379, 2.371, 22.417], [3.011, 9.365, 23.879], [9.42, 9.301, 20.186], [0.567, 5.874, 23.943], [6.139, 6.302, 16.945], [5.819, 5.876, 23.937], [7.335, 4.169, 15.444], [1.699, 2.928, 16.629], [6.971, 4.124, 23.503], [3.01, 5.868, 23.891], [7.001, 6.104, 19.797], [0.252, 4.122, 22.13], [9.636, 2.374, 22.41], [5.2, 7.54, 19.651], [2.974, 0.622, 21.932], [5.499, 4.121, 22.121], [3.01, 2.364, 23.896], [3.928, 7.669, 18.241], [9.638, 5.874, 22.406], [4.442, 2.251, 20.262], [0.567, 2.371, 23.947], [9.357, 2.592, 20.302], [3.52, 4.472, 12.457], [4.34, 9.316, 20.348], [7.908, 7.345, 14.667], [5.59, 1.864, 18.539], [5.951, 4.416, 16.936], [7.82, 9.875, 16.057], [0.586, 2.986, 18.272], [5.5, 7.62, 22.112], [4.382, 5.869, 22.416], [2.977, 7.609, 21.931], [8.258, 2.377, 23.875], [8.395, 7.575, 19.526], [7.094, 0.753, 19.049], [1.621, 4.704, 18.964], [1.719, 7.619, 23.516], [1.717, 4.118, 23.523], [8.227, 4.123, 21.918], [8.926, 7.478, 17.612], [6.998, 8.207, 16.565], [8.227, 0.627, 21.918], [6.968, 0.624, 23.5], [9.572, 5.989, 20.249], [2.967, 0.46, 19.805], [8.258, 9.374, 23.868], [3.258, 4.009, 19.731], [4.171, 5.8, 20.272], [8.881, 0.716, 19.688], [2.974, 4.111, 21.939], [0.568, 9.371, 23.944], [4.384, 9.37, 22.409], [10.044, 1.206, 18.178], [1.719, 0.619, 23.518], [3.104, 0.383, 15.621], [0.255, 7.624, 22.122], [8.306, 4.402, 19.736], [5.819, 9.373, 23.93], [8.259, 5.877, 23.87], [1.933, 2.216, 19.62], [8.229, 7.621, 21.915], [6.724, 8.48, 18.705], [5.131, 8.813, 15.984], [5.497, 0.623, 22.115], [3.524, 2.45, 15.9], [3.425, 9.296, 17.08], [2.126, 10.434, 14.073], [6.075, 4.492, 14.147], [4.214, 3.656, 17.986], [3.594, 6.746, 14.832], [4.096, 0.57, 18.156], [10.354, 9.839, 16.393], [2.026, 8.572, 13.683], [9.505, 5.536, 15.821], [3.6, 2.286, 13.888], [6.812, 3.565, 18.628], [6.45, 0.624, 14.398], [10.401, 1.491, 12.102], [4.543, 4.335, 15.386], [5.505, 2.085, 16.492], [1.552, 7.268, 19.482], [2.682, 0.305, 12.343], [9.474, 4.225, 18.089]]}, "structure_after_r2SCAN": {"cell_angstrom": [10.5, 10.5, 29.0], "elements": "O O O O O Si Si O Si Si Si O Si Si O O O Si O Si Si O O Si Si Si O O O O O Si O O O O O O O O Si O O O Si O O O O O O O O Si O O O Si Si O Si Si Si O Si O Si O O O O O Hf O O O Hf O Hf O O O O O O O Hf O O O Hf Hf O O O O Hf O O O O O O Hf Hf O Hf O Hf O O Hf O O Hf Hf O O Hf O Hf O Hf O Hf O Hf O O Hf O Hf O O Hf O O O O O O O Hf Hf Ga Ga O Ba O Ba O Ba O O Ba Ba O O Ba O O", "tags": "10101100000011110010110100110001001100111010000101011100101101001011011021122222121211221221222121211111111222211122211221121112221212122121121111111111111111111", "positions_angstrom": [[9.294, 7.415, 9.933], [6.463, 9.793, 5.053], [8.485, 6.136, 12.126], [7.145, 3.904, 5.434], [6.15, 6.143, 13.378], [9.273, 0.808, 8.773], [5.062, 9.721, 5.891], [4.737, 3.018, 5.977], [2.286, 0.317, 5.971], [1.471, 7.931, 7.24], [6.609, 5.971, 8.326], [3.157, 4.156, 7.707], [2.147, 4.851, 11.797], [8.519, 6.101, 10.502], [1.133, 8.137, 8.826], [6.057, 3.221, 12.756], [5.326, 6.929, 7.952], [5.747, 4.28, 6.169], [1.911, 6.383, 12.383], [3.699, 2.698, 7.167], [10.471, 8.525, 9.886], [4.421, 2.29, 11.06], [3.79, 0.089, 5.335], [4.466, 3.024, 12.501], [8.681, 3.822, 6.002], [6.807, 9.943, 8.321], [9.88, 10.032, 9.598], [5.266, 10.008, 11.843], [4.597, 8.189, 5.782], [6.177, 4.528, 7.72], [0.676, 4.201, 8.346], [3.708, 1.715, 9.749], [8.748, 3.639, 7.622], [8.982, 10.395, 5.114], [1.001, 3.866, 12.219], [6.998, 6.022, 9.893], [1.889, 9.407, 6.683], [8.011, 6.479, 7.606], [9.73, 2.196, 9.522], [7.656, 0.811, 8.657], [2.14, 4.031, 8.984], [4.516, 2.015, 8.386], [0.684, 0.587, 14.249], [9.978, 0.842, 7.33], [9.97, 1.032, 5.714], [5.452, 10.163, 7.43], [8.366, 7.775, 5.291], [2.278, 2.504, 9.593], [2.732, 6.909, 6.988], [0.621, 8.565, 11.372], [0.962, 0.732, 5.107], [3.264, 8.369, 11.253], [3.602, 0.104, 9.82], [1.941, 7.998, 12.141], [9.45, 2.54, 5.355], [2.49, 1.681, 6.844], [7.113, 8.329, 12.294], [7.912, 9.303, 5.632], [6.815, 9.645, 11.358], [6.643, 9.224, 9.758], [9.066, 6.73, 6.346], [7.5, 7.007, 13.131], [4.341, 6.862, 6.642], [4.889, 5.607, 5.737], [3.736, 9.928, 11.294], [9.337, 5.275, 5.664], [9.725, 3.715, 8.891], [7.824, 0.27, 11.803], [0.046, 7.358, 6.676], [2.387, 5.074, 10.175], [9.25, 4.732, 10.04], [7.828, 9.237, 7.266], [10.233, 9.104, 22.121], [2.427, 9.566, 18.477], [2.356, 7.967, 16.184], [0.846, 0.354, 21.842], [7.564, 7.354, 23.212], [6.413, 2.104, 23.651], [4.974, 2.102, 22.132], [3.605, 9.096, 23.594], [10.002, 9.031, 19.903], [1.161, 5.605, 23.657], [6.353, 6.205, 17.225], [6.414, 5.608, 23.651], [7.638, 4.28, 15.301], [2.096, 2.788, 16.429], [7.565, 3.855, 23.217], [3.604, 5.599, 23.605], [7.547, 5.843, 19.612], [0.846, 3.853, 21.845], [10.23, 2.105, 22.124], [5.688, 7.191, 19.244], [3.568, 0.353, 21.646], [6.093, 3.852, 21.836], [3.605, 2.095, 23.61], [4.252, 7.491, 18.014], [10.232, 5.605, 22.12], [4.991, 1.994, 19.978], [1.161, 2.102, 23.661], [9.964, 2.338, 19.997], [3.635, 4.445, 12.409], [4.866, 9.051, 20.061], [8.192, 7.232, 14.58], [6.133, 1.635, 18.259], [6.29, 4.325, 16.833], [8.107, 9.717, 16.002], [1.017, 2.724, 18.095], [6.095, 7.351, 21.826], [4.976, 5.6, 22.131], [3.571, 7.34, 21.646], [8.852, 2.108, 23.589], [8.894, 7.331, 19.315], [7.653, 0.582, 18.799], [2.055, 4.45, 18.791], [2.313, 7.35, 23.231], [2.312, 3.849, 23.237], [8.821, 3.854, 21.632], [9.317, 7.205, 17.347], [7.375, 8.017, 16.441], [8.821, 0.358, 21.632], [7.562, 0.355, 23.215], [10.109, 5.721, 19.963], [3.557, 0.206, 19.548], [8.852, 9.105, 23.582], [3.692, 3.727, 19.507], [4.706, 5.496, 19.971], [9.433, 0.451, 19.43], [3.569, 3.842, 21.653], [1.162, 9.102, 23.658], [4.978, 9.101, 22.123], [10.556, 0.911, 17.892], [2.314, 0.35, 23.233], [3.482, 0.243, 15.428], [0.849, 7.355, 21.837], [8.807, 4.166, 19.485], [6.413, 9.104, 23.645], [8.853, 5.608, 23.584], [2.453, 1.95, 19.374], [8.823, 7.352, 21.63], [7.256, 8.309, 18.579], [5.503, 8.567, 15.757], [6.091, 0.354, 21.83], [3.923, 2.337, 15.799], [3.779, 9.085, 16.855], [2.343, 10.498, 13.964], [6.342, 4.442, 14.021], [4.603, 3.387, 17.725], [3.802, 6.61, 14.552], [4.646, 0.326, 17.859], [10.678, 9.531, 16.144], [2.11, 8.609, 13.611], [9.95, 5.33, 15.601], [3.887, 2.214, 13.777], [7.236, 3.4, 18.402], [6.562, 0.3, 14.346], [10.435, 1.496, 12.117], [4.872, 4.274, 15.268], [5.986, 1.984, 16.239], [2.025, 7.052, 19.24], [2.73, 0.304, 12.189], [9.917, 3.963, 17.807]]}, "run_times": ["melt and quench of 2 cells with the learned potential PET-MAD, 64 runs (161 atoms): 2,061 to 5,702 s each on 4 vCPUs (AMD EPYC, Intel Xeon).", "r²SCAN relaxation, 128 runs (161 atoms): 118 to 1,322 s each on 16 vCPUs (AMD EPYC, Intel Xeon).", "HSE06 single point, 4 runs (161 atoms): 533 to 965 s each on 16 vCPUs (AMD EPYC, Intel Xeon)."]}